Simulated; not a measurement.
{"formula": "LaCoZn", "space_group": "C2/m", "property": "Bader charges", "method": {"name": "r²SCAN, with Bader's analysis of the density", "program": "our DFT code", "known_error": "In our tests on over 100 crystals, our DFT code's and VASP's mean charges of an element differed by 0.01 e in the median, and by about 0.3 e at most, in perchlorates, where our DFT code's match a calculation with all the electrons."}, "notes": ["A Bader charge is not an oxidation state: in a salt it's usually smaller, and in an alloy it also counts how the atoms share the space.", "Our own script averages the atoms' charges, and gives any maximum of the density on a bond between two like atoms of a non-metal or metalloid to those atoms.", "Electrons between the atoms, as in an electride, count as an atom's unless the density has a maximum there.", "The remaining notes are on the crystal's structure and ground state.", "r²SCAN puts the magnetic metals Cr, Fe and Co too low in energy beside many of their compounds, so one that has been made can seem unstable, most of all where that element is among its competing phases.", "r²SCAN can give a metal moments that are too large, or that the real one lacks, and can choose the wrong order."], "values": {"mean_charges_e": {"La": 1.23, "Co": -0.65, "Zn": -0.58}, "mean_basin_volumes_Å3": {"La": 24.1, "Co": 17.1, "Zn": 21.0}}, "structure": {"cell": {"a": 12.067, "b": 4.14, "c": 5.135, "beta": 104.19}, "sites": [["La", "4i", 0.115, 0, 0.314], ["Co", "4i", 0.2154, 0, 0.9116], ["Zn", "4i", 0.4066, 0, 0.2197]], "relaxed_in": "r²SCAN", "starting_structure": "a calculated one from the Open Quantum Materials Database"}, "ground_state": {"method": "r²SCAN", "program": "our DFT code", "energy_above_hull_meV_per_atom": 61, "magnetic_order": "antiferromagnetic"}, "run_times": {"this_property": ["Our DFT code, r²SCAN single point with Bader charges (12 atoms, 384 k-points, spin-polarised): 69 s on 16 vCPUs (AMD EPYC)."]}}